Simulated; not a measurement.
{"property": "core-level binding energies and their shifts (XPS)", "surface": "amorphous SiO₂ with 4.1 OH per nm²", "species": "What this step leaves on the surface.", "step": "Later ligand exchange, on amorphous SiO₂ with 4.1 OH per nm²: first NbCl₅ binds at O–H and loses Cl as HCl; and in this step the grafted group loses Cl as HCl to another O–H", "equation": "O–H* + O–NbCl₄* → (O)₂NbCl₃* + HCl", "notation": "A star marks what is bound to the surface. The atoms before a grafted atom count the surface's hydrogens that its ligands have taken, and it may be bonded to more.", "molecules": ["NbCl₅, niobium pentachloride", "HCl, hydrogen chloride"], "structure_from": "r²SCAN+rVV10 in our DFT code relaxed it, after a search with a learned potential. In that functional the step's energy is +0.72 eV, where a negative one is downhill. That doesn't show that the step occurs, and the product may have lower forms.", "series": ["Core levels after a step on amorphous SiO₂ with 4.1 OH per nm²: first MCl₅ binds at O–H and loses Cl as HCl; and in this step the grafted group loses Cl as HCl to another O–H, changing the central atom M", "Core levels after a step on amorphous SiO₂ with 4.1 OH per nm²: first NbL₅ binds at O–H and loses L as HL; and in this step the grafted group loses L as HL to another O–H, changing the ligand L"], "slab": "The slab was cut from a glass that the learned potential PET-MAD-S 1.6 quenched from the melt, and that r²SCAN+rVV10 relaxed to zero stress. Its lower part is held, and the cut bonds there are capped with H or OH. That potential chose which silanols to condense, and annealed the top, and r²SCAN+rVV10 then chose among several forms. Here its cell has 60 O, 29 Si, 10 H, Nb and 3 Cl in all, on 1.45 nm², which makes 0.69 of the added species per nm². This is one patch of 1.5 nm² of one glass, whose sites differ from each other and from other patches'. It has strained small rings, and hollows about 5 Å deep. The clean face is metastable, as a rearranged form of a slab of 101 atoms lies about 1.6 eV lower in r²SCAN+rVV10.", "definition": "A binding energy is the energy that takes one electron out of that atom's core shell, with the other electrons relaxed and the nuclei held, as in the main line of an X-ray photoelectron spectrum (XPS). It counts from the clean face's vacuum level, with the substrate's own lines held where they are on the clean face, as spectra are aligned in practice. A measured spectrum counts from the sample's Fermi level, and so lies several eV lower, so it's the distances between the lines here, the substrate's included, that compare with one. A shift is this line less the other, so that a positive one is a higher binding energy. Its initial-state part is the change in the depth of the shell's Kohn–Sham level without a hole, and its final-state part is the rest, which is negative where the hole is better screened. Satellites, multiplets and vibrations are left out.", "method": "Plane-wave PAW DFT in VASP 6.6.1, in r²SCAN, HSE06 and PBEsol, all on that one structure, with a cutoff of 450 eV, real-space projectors, Gaussian smearing of 0.05 eV, the Γ point, and the Coulomb kernel cut off across the vacuum. The PAW files are O, Si_GW, H, Nb_sv and Cl_GW. Each energy is the difference of two self-consistent total energies, with and without the hole (ΔSCF). The hole is spherical and has no spin, and the rest of the core is frozen. The runs have no spin. The electron leaves the slab. Our own classical correction turns the thin slab, with a hole in every cell, into a thick solid with one hole. It treats the hole as a charge in a layered dielectric (after Komsa and Pasquarello, Phys. Rev. Lett. 110, 095505, 2013), whose permittivity is the slab's own answer to a field in r²SCAN. With a hole the bands' fillings are held, with few or no empty bands, so VASP's warnings of too few bands and of their order are expected. The energy is minimised until a step gains under 3 meV, or for at most 16 steps (twice, if those still gain over 30), in PBEsol from the ground state's orbitals, and then in each other functional from the last one's. That aims at the state which grows out of the ground state, though where the hole pulls an empty level down, electrons can drift into it. Charges are Bader's, from critic2, and count the hole's own. They're only a rough guide to a shift, since a hole makes its atom's basin swell, and the border between two atoms of one element moves easily. So a species' gain of Bader electrons overstates what the hole draws from the slab, most of all where its atom is bonded to the surface. A bond here is a distance within about 0.4 Å of the sum of two covalent radii.", "scale": "The calculation gives only differences, so each functional is made to match one measured line of each element, which no shift depends on: Nb 3d5/2 at 202.3 eV from the Fermi level in niobium (as given by the X-Ray Data Booklet), with HSE06 made to match r²SCAN on NbCl5 gas instead; Cl 2p3/2 at 207.39 eV in HCl gas (as given by Beach, 1985); O 1s at 539.9 eV in H2O gas (as given by Ozaki et al., 2016); Si 2p3/2 at 107.1 eV in SiH4 gas (our estimate from the 107.3 eV that Ozaki et al., 2016 give for Si 2p, which we take for the doublet's centre). ", "known_errors": "Our lab check was on OH, water and small molecules on oxides, half of them on TiO₂. r²SCAN missed 14 measured shifts between two lines of one element in one sample by 0.30 eV on average, or 11% of their mean size (HSE06 by 0.31 eV and PBEsol by 0.29 eV), and by 1.1 at most, and had the right sign in 14 of the 14 of 0.2 eV or more. It missed 4 distances between lines of unlike elements by 0.34 eV on average, or 0.16% (HSE06 by 0.26 eV and PBEsol by 0.53 eV), and by 0.5 at most. That met our own marks. It had no case like this one, with such a species on this sort of substrate, so these values' errors may be larger. A transition metal's own line in a compound is less sure: r²SCAN missed 6 measured shifts of Ti, Cr, Fe and Co between gases by 0.45 eV on average, or 18% (HSE06 by 0.30 eV). The scale of Nb is set in a metallic crystal, and carries over to other materials less well. On such scales r²SCAN's binding energies of gases were off from measurements by -0.1 to +0.1 eV for Sn, -1.2 to -0.3 eV for Ti, -1.1 to -0.3 eV for Cr, +0.3 to +0.4 eV for Fe and +0.2 to +0.9 eV for Co (at most 0.3%), and no other element was tested. A distance between such a line and another element's has that error too, and shifts between like compounds should be surer. On the molecules by which we chose the PAW files, r²SCAN's shifts differed on average from those of all-electron PySCF, whose whole core relaxes, by 0.12 eV for Nb (5%; 2 molecules; 0.08 eV in the final-state part alone), 0.09 eV for Cl (3%; 7 molecules; 0.03 eV in the final-state part alone), 0.03 eV for O (2%; 8 molecules; 0.05 eV in the final-state part alone) and 0.18 eV for Si (7%; 6 molecules; 0.11 eV in the final-state part alone). In tests on a few insulators and semiconductors, a line moved by 0.03 eV on average and 0.16 at most with the holes twice as far apart, at the same coverage (21 holes, in PBEsol); by 0.03 eV on average and 0.10 at most with a thicker slab (9 holes, in PBEsol); by 0.01 eV on average and 0.08 at most with a finer k-mesh (15 holes, in PBEsol); by 0.03 eV on average and 0.13 at most with a cutoff of 600 eV and exact projectors (9 holes, in r²SCAN). Between our thin slabs of one compound, the distance of the substrate's own lines from each other varies by up to about 0.4 eV (0.7 in SrTiO₃). No shift of a surface species from a free molecule was checked against measurements, and such a one also has the error of the face's vacuum level. The lines are for this coverage, and include the field of the species in the other cells. In three PBEsol tests outside metals, a quarter of the coverage moved a line by 0.14 to 0.37 eV, or 14 to 27% of the species' change to the vacuum level. A line also depends on its structure: bonds 0.02 Å shorter moved one molecule's Hf 4f by 0.22 eV.", "substrate": {"about": "Its own lines are of a hole on one atom near the clean slab's middle, which is only 5 Å under its outermost atoms, moved by their initial-state shifts to the mean of that element's atoms there.", "binding_energy_eV": {"Si 2p3/2": {"r²SCAN": 108.86, "HSE06": 108.91, "PBEsol": 108.59}, "O 1s": {"r²SCAN": 538.2, "HSE06": 538.17, "PBEsol": 538.16}}, "standard_deviation_of_those_atoms'_levels_in_r²SCAN_eV": {"Si": 0.18, "O": 0.16}, "electronic_permittivity_in_the_slab's_middle_in_r²SCAN": 2.3, "change_of_the_vacuum_level_from_the_clean_face's_in_r²SCAN_eV": 0.11}, "lines": [{"line": "Nb 3d5/2", "atom": "Nb1", "which_is": "Nb in Cl3Nb, bonded to 3 Cl, and to 2 O of the surface", "atoms_like_it_with_itself": 1, "bond_lengths_ang": {"Cl": [2.26, 2.34, 2.37], "surface O": [1.84, 1.89]}, "height_over_the_clean_face's_outermost_heavy_atom_ang": 1.0, "doubt": "Its energy was slow to settle, probably as electrons drifted into a level that the hole pulls down. So every functional's value may include some or all of that transfer, and a measured line may be split, or lie higher. ", "binding_energy_eV": {"r²SCAN": 214.13, "HSE06": 214.25, "PBEsol": 213.52}, "shifts": [{"from": "free NbCl5's Nb bonded to 5 Cl", "eV": {"r²SCAN": -0.58, "HSE06": -0.47, "PBEsol": -0.61}, "initial-state_part_in_r²SCAN_eV": -0.1, "final-state_part_in_r²SCAN_eV": -0.48}], "in_r²SCAN": {"bader_charge_without_and_with_the_hole_e": [2.6, 2.39], "species'_gain_of_bader_electrons_with_the_hole": 0.52, "correction_for_the_hole's_images_already_included_eV": 2.45}}, {"line": "Cl 2p3/2", "atom": "Cl2", "which_is": "Cl in Cl3Nb, bonded to Nb", "atoms_like_it_with_itself": 1, "bond_lengths_ang": {"Nb": [2.37]}, "hydrogen_bonds": ["accepted from O, 2.58 Å from the H"], "height_over_the_clean_face's_outermost_heavy_atom_ang": 2.0, "binding_energy_eV": {"r²SCAN": 204.71, "HSE06": 204.79, "PBEsol": 204.71}, "shifts": [{"from": "free NbCl5's Cl bonded to Nb (the mean of 5 such atoms, at 205.83 eV in r²SCAN, which lie from 205.43 to 206.10)", "eV": {"r²SCAN": -1.12, "HSE06": -1.09, "PBEsol": -1.13}, "initial-state_part_in_r²SCAN_eV": -0.66, "final-state_part_in_r²SCAN_eV": -0.46}], "in_r²SCAN": {"bader_charge_without_and_with_the_hole_e": [-0.58, 0.08], "species'_gain_of_bader_electrons_with_the_hole": 0.24, "correction_for_the_hole's_images_already_included_eV": 2.5}}, {"line": "Cl 2p3/2", "atom": "Cl3", "which_is": "Cl in Cl3Nb, bonded to Nb", "atoms_like_it_with_itself": 2, "bond_lengths_ang": {"Nb": [2.34]}, "hydrogen_bonds": ["accepted from O, 2.45 Å from the H"], "height_over_the_clean_face's_outermost_heavy_atom_ang": 1.7, "binding_energy_eV": {"r²SCAN": 205.3, "HSE06": 205.38, "PBEsol": 205.27}, "shifts": [{"from": "free NbCl5's Cl bonded to Nb (the mean of 5 such atoms, at 205.83 eV in r²SCAN, which lie from 205.43 to 206.10)", "eV": {"r²SCAN": -0.53, "HSE06": -0.5, "PBEsol": -0.57}, "initial-state_part_in_r²SCAN_eV": -0.11, "final-state_part_in_r²SCAN_eV": -0.42}], "in_r²SCAN": {"bader_charge_without_and_with_the_hole_e": [-0.54, 0.1], "species'_gain_of_bader_electrons_with_the_hole": 0.22, "range_of_the_like_atoms'_initial-state_shifts_from_this_one_eV": [0.0, 0.35], "correction_for_the_hole's_images_already_included_eV": 2.49}}, {"line": "O 1s", "atom": "O4", "which_is": "surface O bonded to Si, and to Nb of the species", "atoms_like_it_with_itself": 2, "bond_lengths_ang": {"Si": [1.62], "species Nb": [1.89]}, "height_over_the_clean_face's_outermost_heavy_atom_ang": 0.0, "binding_energy_eV": {"r²SCAN": 537.52, "HSE06": 537.55, "PBEsol": 537.55}, "shifts": [{"from": "the substrate's own line", "eV": {"r²SCAN": -0.69, "HSE06": -0.62, "PBEsol": -0.61}, "initial-state_part_in_r²SCAN_eV": 0.23, "final-state_part_in_r²SCAN_eV": -0.92}], "in_r²SCAN": {"bader_charge_without_and_with_the_hole_e": [-1.33, -0.81], "range_of_the_like_atoms'_initial-state_shifts_from_this_one_eV": [0.0, 0.3], "correction_for_the_hole's_images_already_included_eV": 2.4}}], "agreement_of_the_functionals": {"shifts_whose_sign_they_agree_on": 4, "shifts_whose_sign_they_disagree_on": 0, "their_mean_span": "0.08 eV, or 11% of the shifts' mean size"}, "clean_face's_top_atoms'_binding_energies_in_r²SCAN_eV": ["O bonded to H and Si, 0.0 Å deep: 537.80", "O bonded to H and Si, 0.4 Å deep: 538.92", "O bonded to 2 Si, 2.8 Å deep: 538.15"], "structure": {"about": "In Å, with z along the outward normal. The atoms with lines are numbered, and the rest of the species and the slab's nearest atoms follow.", "cell_ang": [[12.048, 0.0, 0.0], [-0.184, 12.041, 0.0], [0.0, 0.0, 23.0]], "atoms": ["Nb1 0.00 0.00 0.00", "Cl2 1.14 1.79 1.05", "Cl3 1.74 -1.36 0.74", "O4 -0.65 -1.49 -0.98", "Cl -1.85 0.23 1.28", "Si -0.64 -2.39 -2.32", "O 0.02 0.94 -1.58", "H 3.07 -2.76 -0.77", "H 3.14 1.12 -0.45", "O -1.85 -3.45 -2.24", "O 0.71 -3.29 -2.33", "O -0.90 -1.42 -3.62", "O 3.22 -3.47 -1.40", "O 3.31 1.03 -1.39", "Si 0.13 2.32 -2.46"]}, "run_times": ["the ground state of a slab in VASP, in PBEsol and then r²SCAN and then HSE06, with its answer to a field (103 atoms): 1,775 s on 16 vCPUs (Intel Xeon).", "a core hole of a slab in VASP, in PBEsol and then r²SCAN and then HSE06, 4 runs (103 atoms): 530 to 1,304 s each on 16 vCPUs (AMD EPYC)."]}